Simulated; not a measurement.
{"material": "amorphous Ge₇₄Bi₂₀Al₆ oxide", "family": "optical oxide films and glasses", "design": {"base": "Ge", "second": "Al", "second_percent": 6, "third": "Bi", "third_percent": 20, "fourth": null, "fourth_percent": 0}, "nominal_atomic_percent": {"Al": 2.09, "Bi": 6.97, "Ge": 25.78, "O": 65.16}, "method": "One cell of this glass, which learned potentials quenched from the melt and DFT then relaxed. One cell's values scatter about the glass's. Springs kept the hot anions from pairing. So fast a quench leaves more disorder than a real glass has, and the composition may really crystallise or unmix. VASP then calculated the cells in r²SCAN+rVV10 at one k-point, without spin. A cell counts as relaxed if no force is over 0.15 eV/Å. A learned potential proposes how the ions follow a strain or a field, and directions in which it slides are pinned. That can leave one cell's modulus a fifth too high. The moduli are Voigt's averages, an upper bound. Neighbours are counted within 1.32 times the cation's usual distance to its three nearest anions, and their means are over the cations. The mean bond length averages each kind of bond's median. The formation energy is from the elements' crystals and molecules, whose runs had their own cutoff and k-meshes, with no correction. The electrons' responses are plain r²SCAN's. ε∞ and the Born charges are from our DFT code, by perturbation theory on a 3×3×3 mesh, and the ions' part of κ from its r²SCAN+rVV10 forces at one k-point. For the charges and the ions' part, our DFT code first relaxed each cell's atoms and volume again, in r²SCAN+rVV10. ε∞, the other values and any relaxed structure shown are of the cells as VASP had relaxed them. The spectrum is VASP's, of independent electrons on a 2×2×2 mesh, with the empty bands raised by HSE06's shift. Tauc's line is fitted where α is 30,000 to 200,000 per cm, and no gap is given where it ends well below the cells' lowest transitions. The index is at 633 nm, from our DFT code's ε∞, with that spectrum's dispersion.", "check_against_measurements": {"summary": "Against measurements on dense films and bulk glasses of oxides and oxynitrides, this method's mean error, and its root-mean-square error in a change, were: density 1% low and 5% (45 cases); Young's modulus 18% low and 21% (29 cases); index 1% high and 3% (34 cases); dielectric constant κ 3% low and 37% (76 cases); Tauc gap 13% low and 23% (31 cases, and 1 with no value). Over amorphous materials of all sorts, they were 1% high and 2% for 50 bond lengths, and 1% high and 13% for 53 coordination numbers. No formation energy or thermal conductivity was compared. Those cases had ε∞, the Born charges and the forces from VASP, so the index and κ with our DFT code's haven't been compared with measurements.", "properties": {"density": {"bar": "met", "least_change_taken_as_resolved": "12%"}, "Young's modulus": {"bar": "missed, with an error in a change of 21% (23% among films), against a bar of 11% and 64% for predicting no change", "least_change_taken_as_resolved": "26%"}, "refractive index": {"bar": "missed, with an error in a change of 4.1% among films, against a bar of 3.5% and 19% for predicting no change", "least_change_taken_as_resolved": "7%"}, "dielectric constant κ": {"bar": "missed, with an error in a change of 37% (45% among films), against a bar of 15% and 90% for predicting no change", "least_change_taken_as_resolved": "57%"}, "Tauc gap": {"bar": "missed, with an error in a change of 23%, against a bar of 9% and 39% for predicting no change", "least_change_taken_as_resolved": "26%"}, "mean bond length": {"bar": "missed, with an error in a change of 2.7% among films, against a bar of 2% and 22% for predicting no change", "least_change_taken_as_resolved": "4%"}, "mean coordination number": {"bar": "missed, with an error in a change of 13% (15% among films), against a bar of 10% and 69% for predicting no change", "least_change_taken_as_resolved": "17%"}}}, "atoms_in_the_cell": {"Al": 2, "Bi": 8, "Ge": 26, "O": 67}, "density_g_per_cm3": 5.202, "youngs_modulus_gpa": 55.702, "mean_coordination": 4.611, "mean_bond_length_angstrom": 1.927, "formation_energy_ev_per_atom": -1.731, "static_dielectric_constant": 11.554, "refractive_index": 1.884, "tauc_gap_ev": 4.64, "bulk_modulus_gpa": 38.691, "shear_modulus_gpa": 22.103, "electronic_dielectric_constant": 3.432, "hse06_gap_between_levels_at_gamma_ev": 4.486, "failures": [], "structure_from_the_learned_potential": {"cubic_cell_side_angstrom": 11.548, "positions_angstrom": {"Al": [[7.8, 9.715, 10.632], [7.074, 3.553, 7.318]], "Bi": [[4.662, 7.29, 5.406], [4.849, 7.7, 0.061], [0.465, 11.497, 3.273], [9.793, 2.3, 8.982], [0.76, 0.749, 6.729], [10.538, 3.431, 3.331], [3.866, 3.741, 9.272], [9.518, 6.993, 9.25]], "Ge": [[6.617, 6.227, 2.758], [5.018, 1.93, 0.431], [2.391, 9.153, 8.893], [0.653, 0.088, 10.595], [8.023, 1.079, 11.457], [7.858, 6.044, 5.613], [1.634, 5.834, 4.857], [10.457, 6.588, 5.98], [7.182, 4.876, 9.786], [5.639, 10.46, 4.009], [1.38, 2.63, 0.966], [0.726, 4.461, 7.591], [1.91, 9.101, 0.494], [7.807, 10.345, 1.988], [6.065, 0.63, 6.601], [1.134, 8.806, 6.016], [11.165, 4.764, 11.148], [2.735, 3.735, 3.525], [6.759, 3.08, 2.879], [8.583, 4.816, 0.877], [2.025, 6.293, 10.05], [3.157, 1.091, 4.848], [8.484, 1.611, 5.293], [3.625, 11.024, 1.779], [5.518, 9.384, 8.308], [10.402, 9.448, 0.529]], "O": [[9.169, 2.32, 11.072], [1.799, 10.674, 1.421], [0.141, 0.476, 9.029], [2.774, 2.835, 2.026], [1.877, 9.797, 7.366], [9.474, 9.672, 1.99], [4.162, 3.232, 11.255], [2.314, 7.581, 5.44], [1.517, 1.462, 11.218], [5.838, 4.37, 8.783], [5.489, 11.021, 7.751], [4.653, 9.161, 4.542], [0.313, 6.314, 10.593], [8.285, 3.425, 2.069], [11.069, 3.759, 9.688], [1.651, 10.008, 10.37], [2.579, 7.542, 11.411], [3.681, 9.305, 1.043], [3.712, 5.712, 10.218], [1.046, 4.167, 3.913], [10.351, 4.514, 1.249], [11.21, 8.12, 6.648], [8.362, 11.318, 10.37], [0.062, 6.539, 4.587], [3.928, 0.555, 0.444], [5.397, 8.104, 7.169], [0.105, 2.046, 2.051], [6.061, 4.643, 3.264], [10.862, 5.517, 7.394], [0.289, 2.807, 7.289], [1.196, 4.199, 0.271], [8.028, 0.505, 1.589], [5.098, 0.289, 5.079], [7.018, 9.499, 0.658], [7.708, 0.209, 6.082], [6.908, 6.978, 4.381], [6.404, 1.576, 10.979], [3.732, 2.736, 4.557], [1.905, 4.994, 6.368], [2.918, 0.018, 3.396], [0.276, 8.505, 0.886], [5.287, 7.071, 2.044], [2.881, 0.826, 6.568], [8.811, 7.128, 6.674], [6.73, 4.99, 6.328], [0.816, 10.156, 4.99], [5.507, 2.219, 2.074], [7.144, 2.141, 4.268], [9.985, 1.393, 4.431], [7.475, 6.563, 9.479], [9.368, 8.775, 10.788], [9.444, 5.529, 10.878], [1.291, 1.408, 4.624], [1.778, 4.81, 8.951], [6.784, 9.101, 9.418], [8.562, 2.802, 6.548], [7.349, 10.129, 3.682], [4.063, 9.285, 9.367], [9.361, 5.474, 4.901], [5.894, 2.22, 7.202], [5.289, 10.927, 2.385], [3.109, 5.473, 3.864], [8.102, 6.24, 1.843], [10.953, 11.08, 0.133], [1.866, 7.524, 8.766], [7.06, 4.51, 11.493], [8.231, 3.9, 8.742]]}}, "structure_relaxed_by_dft": {"cubic_cell_side_angstrom": 11.437, "positions_angstrom": {"Al": [[7.814, 9.725, 10.499], [6.952, 3.537, 7.278]], "Bi": [[4.604, 7.132, 5.352], [4.811, 7.519, 11.413], [0.461, 11.376, 3.182], [9.671, 2.247, 8.831], [0.696, 0.674, 6.63], [10.435, 3.382, 3.294], [3.799, 3.628, 9.091], [9.298, 6.998, 9.115]], "Ge": [[6.537, 6.144, 2.7], [4.992, 1.909, 0.371], [2.455, 9.055, 8.816], [0.664, 0.064, 10.496], [8.031, 1.177, 11.39], [7.757, 5.985, 5.528], [1.565, 5.763, 4.845], [10.334, 6.574, 5.944], [7.071, 4.827, 9.733], [5.572, 10.321, 4.009], [1.405, 2.622, 0.903], [0.549, 4.366, 7.65], [1.919, 8.99, 0.53], [7.695, 10.284, 1.987], [5.939, 0.614, 6.59], [1.144, 8.728, 5.993], [11.05, 4.763, 10.989], [2.743, 3.724, 3.481], [6.694, 3.004, 2.877], [8.514, 4.744, 0.862], [2.034, 6.215, 9.927], [3.12, 1.091, 4.809], [8.386, 1.517, 5.285], [3.634, 10.905, 1.739], [5.565, 9.265, 8.211], [10.321, 9.34, 0.603]], "O": [[9.161, 2.445, 11.018], [1.8, 10.631, 1.351], [0.089, 0.424, 8.93], [2.783, 2.809, 1.988], [1.925, 9.741, 7.308], [9.365, 9.589, 2.039], [4.054, 3.17, 11.105], [2.298, 7.463, 5.458], [1.554, 1.471, 11.02], [5.772, 4.296, 8.672], [5.306, 10.922, 7.74], [4.544, 9.03, 4.485], [0.294, 6.308, 10.416], [8.234, 3.372, 2.09], [10.982, 3.787, 9.463], [1.665, 9.879, 10.27], [2.562, 7.43, 11.295], [3.663, 9.162, 1.09], [3.743, 5.647, 10.078], [1.034, 4.188, 3.785], [10.292, 4.525, 1.244], [11.09, 8.093, 6.652], [8.401, 11.327, 10.273], [0.032, 6.564, 4.537], [3.981, 0.478, 0.355], [5.468, 7.998, 7.063], [0.114, 2.01, 1.97], [6.017, 4.57, 3.29], [10.652, 5.524, 7.394], [0.088, 2.729, 7.203], [1.202, 4.191, 0.201], [7.973, 0.566, 1.623], [4.992, 0.265, 5.065], [6.964, 9.484, 0.591], [7.58, 0.137, 6.101], [6.817, 6.94, 4.305], [6.417, 1.643, 10.833], [3.731, 2.732, 4.527], [1.696, 4.857, 6.332], [2.903, 0.026, 3.343], [0.305, 8.402, 1.005], [5.169, 6.918, 1.991], [2.823, 0.875, 6.542], [8.665, 7.122, 6.572], [6.615, 4.94, 6.244], [0.851, 10.07, 4.94], [5.439, 2.192, 2.032], [7.045, 2.042, 4.261], [9.896, 1.309, 4.441], [7.247, 6.546, 9.497], [9.328, 8.727, 10.699], [9.315, 5.464, 10.728], [1.262, 1.424, 4.554], [1.795, 4.73, 8.859], [6.995, 9.102, 9.143], [8.441, 2.72, 6.547], [7.294, 10.027, 3.698], [4.142, 9.11, 9.324], [9.27, 5.375, 4.87], [5.763, 2.212, 7.163], [5.299, 10.827, 2.374], [3.106, 5.447, 3.894], [8.043, 6.185, 1.82], [10.873, 10.976, 0.191], [1.943, 7.427, 8.615], [6.939, 4.444, 0.003], [8.155, 3.922, 8.652]]}}, "run_times": ["r²SCAN response to a field in our DFT code, 8 runs (98 to 103 atoms): 31 to 40 s each on one H100.", "r²SCAN+rVV10 relaxation in our DFT code, 4 runs (98 to 103 atoms): 56 to 110 s each on 8 vCPUs (AMD EPYC, Intel Xeon).", "r²SCAN+rVV10 force constants in our DFT code, along moves proposed by the learned potential PET-MAD-S 1.6, 4 runs (98 to 103 atoms): 142 to 314 s each on 8 vCPUs (AMD EPYC, Intel Xeon)."]}